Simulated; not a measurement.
{"formula": "UPuO5", "space_group": "C2/c", "property": "magnetic ground state among collinear orders", "method": {"name": "r²SCAN+U (U = 1 eV on uranium and 1 eV on Pu)", "program": "dft", "known_error": "Our tests don't give its error for the magnetic order of a compound of Np or Pu, and it can choose the wrong order, or give one to a crystal that really has none."}, "notes": ["The moments are spins alone, and a site's is that within a sphere whose radius is about 0.4 of its atom's shortest bond.", "The values with spin–orbit coupling rest on a further run, with no atom moved and the spins started along c. All the others leave it out. A small change in an actinide's spin doesn't show that the coupling matters little.", "The moments on plutonium are the spins alone, without the orbital moment, which opposes the spin and is usually as large or larger. The real moments on plutonium, and their order, may be quite different, or they may vanish.", "In our tests on UO₂, CeO₂ and CeF₃, the gap in r²SCAN+U was about 1 to 3 eV too narrow (against the measured gaps in Chen and Kaltsoyannis, J. Phys. Chem. C 126, 11426, 2022; Lukens et al., Chemical Science, 2023; and Itoh et al., Journal of Luminescence, 2009).", "With spin–orbit coupling a gap in r²SCAN+U is usually too narrow, so it needn't be nearer the real one than the gap without."], "caution": "Some of these results are doubtful; see the notes after them.", "values": {"magnetic_order": "antiferromagnetic", "kind_of_order_is_decided_in_this_method": true, "net_moment_μB_per_formula_unit": 0.0, "site_moments_μB": {"Pu": [3.44, -3.44]}, "with_spin_orbit": {"sizes_of_spin_moments_μB": {"Pu": 3.28}}, "without_it_on_the_same_k_points": {"sizes_of_spin_moments_μB": {"Pu": 3.44}}, "list_of_orders": [{"order": "the ground state's order (spins opposed in all of the Pu–Pu pairs at 3.91 Å, none at 5.75 Å and all at 5.77 Å)", "energy_meV_per_magnetic_atom": -3.9}, {"order": "spins opposed in all of the Pu–Pu pairs at 3.91 Å, half at 5.75 Å and half at 5.77 Å", "energy_meV_per_magnetic_atom": -3.6}, {"order": "spins opposed in all of the Pu–Pu pairs at 3.91 Å, all at 5.75 Å and none at 5.77 Å", "energy_meV_per_magnetic_atom": -3.3}, {"order": "spins opposed in half of the Pu–Pu pairs at 3.91 Å, half at 5.75 Å and none at 5.77 Å", "energy_meV_per_magnetic_atom": -1.5}, {"order": "parallel spins", "energy_meV_per_magnetic_atom": 0}]}, "structure": {"cell": {"a": 9.298, "b": 6.839, "c": 7.824, "beta": 115.3}, "sites": [["U", "4e", 0, 0.4646, 0.25], ["Pu", "4a", 0, 0, 0], ["O", "4e", 0, 0.1275, 0.25], ["O", "8f", 0.0059, 0.3134, 0.9545], ["O", "8f", 0.223, 0.4626, 0.3609]], "relaxed_in": "r²SCAN+U (U = 1 eV on uranium and 1 eV on Pu)", "starting_structure": "a calculated one from the Alexandria database"}, "ground_state": {"method": "r²SCAN+U", "program": "dft", "energy_above_hull_meV_per_atom": 78}, "notes_on_the_results": {"notes": ["By their coarse meshes of k-points, the list's energies can be several meV off.", "Spins are opposed in all of the Pu–Pu pairs at 3.91 Å. The spins form alternating (1 0 −1) layers, 3.6 Å apart.", "This is the lowest state found from nine collinear starts. The list's distances and energies, per Pu, are from rougher runs with fewer k-points, on the structure relaxed from parallel spins. With the full k-points, and relaxed only where that promised a gain, this state lies 3.8 meV per Pu below parallel spins. Relaxing this order promised next to no gain, so its structure is the one to which the parallel start relaxed. The list leaves out further states, from −1.4 up.", "The electrons with a U may settle in several states, and this is the lowest that a search found in this cell."]}}